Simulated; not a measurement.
{"formula": "Ca3Ag8Au", "space_group": "R3m", "property": "relaxed structure and formation energy", "method": {"name": "r²SCAN", "program": "dft", "known_error": "On alloys and other crystals with few anions or none in our tests, it missed measured formation enthalpies by 0.05 eV per atom and volumes by 1.5% on average. Its competing phases and elements may have used any of our builds. Put on one zero, their energies agreed within 0.13 meV per atom in nine of ten, but about one magnetic run in fifty ended in another state."}, "notes": ["A learned potential took the relaxation's first steps, and DFT finished it. No distortion of lower symmetry was looked for, except any that an order of spins or orbitals brings, so the crystal may be unstable against one.", "The values with spin–orbit coupling rest on a further run, with no atom moved. All the others leave it out.", "The hull is built from a list of measured and predicted phases of these elements, in the same method. Most of those were relaxed by a learned potential and then loosely by DFT, which in a few left the potential's cell as it was.", "In our tests the cohesive energies of 22 transition metals missed by 0.4 eV per atom on average, and a compound carries its elements' errors in proportion.", "The states at the Fermi level are averaged over about 0.1 eV.", "A label such as Ca1 counts that element's sites, in the structure's order.", "The formation energy is relative to fcc Ca, fcc Ag and fcc Au.", "Our list of phases has no other structure of this formula, so none was compared."], "values": {"formation_energy_eV_per_atom": -0.239, "energy_above_hull_meV_per_atom": 70, "cohesive_energy_eV_per_atom": 2.96, "band_gap_eV": 0.0, "states_at_fermi_level_per_eV_per_atom": 0.39, "unenhanced_sommerfeld_coefficient_mJ_per_K2_per_mol_of_atoms": 0.93, "density_g_per_cm3": 7.83, "volume_Å3_per_atom": 20.86, "magnetic_order": "none", "formation_energy_with_spin_orbit_eV_per_atom": -0.238, "band_gap_with_spin_orbit_eV": 0.0, "states_at_fermi_level_with_spin_orbit_per_eV_per_atom": 0.39, "dimensions_of_bonding": 3, "is_polar": true, "nearest_neighbours_Å": {"Ag–Ag": 2.78, "Ca–Ag": 3.11, "Ag–Au": 3.16}, "neighbours": {"Ca1": "12 Ag (3 at 3.12, 3 at 3.25 and 6 at 3.40 Å), 3 Au at 3.33 Å and 1 Ca at 3.61 Å", "Ca2": "12 Ag (6 at 3.27, 3 at 3.29 and 3 at 3.35 Å) and 4 Ca (3 at 3.60 and 1 at 3.61 Å)", "Ca3": "12 Ag (6 at 3.11, 3 at 3.37 and 3 at 3.66 Å), 1 Au at 3.22 Å and 3 Ca at 3.60 Å", "Ag1": "6 Ag (3 at 2.80 and 3 at 2.81 Å), 3 Ca at 3.25 Å and 3 Au at 3.26 Å [icosahedron]", "Ag2": "6 Ag at 2.83 Å and 6 Ca (3 at 3.29 and 3 at 3.37 Å) [icosahedron]", "Ag3": "6 Ag (4 at 2.80, 1 at 2.81 and 1 at 2.83 Å), 1 Au at 3.16 Å and 5 Ca (2 at 3.27, 2 at 3.40 and 1 at 3.66 Å) [icosahedron]", "Ag4": "6 Ag at 2.78 to 2.83 Å, 4 Ca (2 at 3.11, 1 at 3.12 and 1 at 3.35 Å) and 2 Au at 3.37 Å [icosahedron]", "Au": "12 Ag (3 at 3.16, 3 at 3.26 and 6 at 3.37 Å) and 4 Ca (1 at 3.22 and 3 at 3.33 Å)"}, "lowest_mixture_of_other_formulas": [{"formula": "Ca2Ag7", "space_group": "Cmcm", "share_of_atoms": 0.75, "formation_energy_eV_per_atom": -0.218, "structure_is_from": "the Materials Project"}, {"formula": "CaAgAu", "space_group": "Pnma", "share_of_atoms": 0.25, "formation_energy_eV_per_atom": -0.579, "structure_is_by_analogy": true}], "energy_above_that_mixture_meV_per_atom": 70}, "structure": {"cell": {"a": 5.6, "c": 27.651}, "sites": [["Ca", "3a", 0, 0, 0], ["Ca", "3a", 0, 0, 0.1307], ["Ca", "3a", 0, 0, 0.5216], ["Ag", "3a", 0, 0, 0.32], ["Ag", "3a", 0, 0, 0.8202], ["Ag", "9b", 0.1667, 0.8333, 0.403], ["Ag", "9b", 0.1679, 0.8321, 0.9037], ["Au", "3a", 0, 0, 0.6382]], "relaxed_in": "r²SCAN", "before_relaxation": {"source": "a calculated one from the Alexandria database", "space_group": "R3m", "cell": {"a": 5.661, "c": 27.955}, "sites": [["Ca", "3a", 0, 0, 0], ["Ca", "3a", 0, 0, 0.1314], ["Ca", "3a", 0, 0, 0.5224], ["Ag", "3a", 0, 0, 0.3203], ["Ag", "3a", 0, 0, 0.8207], ["Ag", "9b", 0.1666, 0.8334, 0.4033], ["Ag", "9b", 0.1679, 0.8321, 0.9041], ["Au", "3a", 0, 0, 0.6371]]}}, "notes_on_the_results": {"notes": ["No lower state came from starting with parallel or opposed spins."]}, "run_times": {"relaxation_and_ground_state": ["The learned potential PET-MAD, first guess at the structure, which DFT may not use (12 atoms): 9 s on 4 vCPUs (Intel Xeon).", "r²SCAN single point, 10 runs (12 atoms): from 30 s (196 k-points, light settings) to 72 s (196 k-points, spin-polarised, light settings) on 4 vCPUs (Intel Xeon), summing to 8.7 min.", "r²SCAN single point, 2 runs (24 atoms, spin-polarised, light settings): 42 s (98 k-points) and 48 s (100 k-points) on 16 vCPUs (Intel Xeon).", "r²SCAN relaxation, 2 runs (12 atoms, 4 steps): 9 s (196 k-points) and 36 s (392 k-points) on 16 vCPUs.", "r²SCAN single point with band energies (12 atoms, 196 k-points, bands at 98 k-points): 22 s on 16 vCPUs (Intel Xeon).", "r²SCAN single point with density of states (12 atoms, 108 k-points, 864-point k-mesh for the density of states): 32 s on 16 vCPUs (Intel Xeon).", "r²SCAN+SOC single point with density of states (12 atoms, 108 k-points, 864-point k-mesh for the density of states): 95 s on 16 vCPUs (Intel Xeon).", "Together these used 1.9 vCPU-hours."]}}